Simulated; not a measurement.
{"formula": "KCuAm2S4", "space_group": "Cmcm", "property": "electric field gradients and quadrupole couplings", "method": {"name": "r²SCAN", "program": "dft", "known_error": "In our tests on 74 crystals, none a known magnet or with a U, 83 quadrupole couplings lay typically 10% from the measured ones, but small ones can be far off, and in four salts with nearly degenerate d orbitals Fe's Mössbauer splittings were mostly 1.6 to 3 times too large."}, "notes": ["The gradients are for atoms at rest. Vzz is the tensor's principal value of largest size. A coupling is the size of eQVzz/h, for the isotope's tabulated quadrupole moment Q (Stone, IAEA, INDC(NDS)-0833, 2021). A site's number counts its element's sites in the structure's order.", "Spin–orbit coupling is left out, which can move the gradients at and beside Am. In our tests it moved some heavy elements' by next to nothing, and Bi's in Bi₂Se₃ by over half.", "The gradients are those of the magnetic state, whose order, uneven filling of the orbitals or slight distortion can give a site a gradient or an asymmetry that the structure's symmetry forbids. Where it makes a site's atoms differ, the largest is given. An NQR line leaves out the hyperfine field of that order, which would split it.", "The remaining notes are on the crystal's structure and ground state.", "Nearly all the compounds of Am from which the hull is built are copies of like elements' compounds, so a missing competing phase is likelier than usual.", "A partly filled 5f shell has several states in r²SCAN, and a calculation can end in one that is up to 0.1 eV per atom above the lowest, with another gap and another ranking of the magnetic orders. In our tests against measurement, r²SCAN bound trivalent americium too weakly, by about 0.8 eV for each Am atom, and tetravalent by 0.4. So it can make americium divalent where it really isn't.", "The ground state's moments on americium are the spins alone, without the orbital moments that spin–orbit coupling brings. In trivalent americium, the usual kind, the orbital moment cancels the spin, so americium may really have no moment.", "r²SCAN puts the filled 5f levels of americium too high and the empty ones too low, which can close a gap, and then makes its magnetic order unreliable.", "r²SCAN can give a metal moments that are too large, or that the real one lacks, and can choose the wrong order."], "caution": "Some of these results are doubtful; see the notes after them.", "values": {"sites": {"K": {"Vzz_1e21_V_per_m2": -0.49, "asymmetry": 0.56, "isotope": "39K", "quadrupole_coupling_size_MHz": 0.712, "highest_NQR_line_MHz": 0.374}, "Cu": {"Vzz_1e21_V_per_m2": -1.65, "asymmetry": 0.94, "Vzz_axis": "along a", "isotope": "63Cu", "quadrupole_coupling_size_MHz": 8.79, "highest_NQR_line_MHz": 5.0}, "Am": {"Vzz_1e21_V_per_m2": null}, "S1": {"Vzz_1e21_V_per_m2": -1.4, "asymmetry": 0.07, "isotope": "33S", "quadrupole_coupling_size_MHz": 2.36, "highest_NQR_line_MHz": 1.18}, "S2": {"Vzz_1e21_V_per_m2": 5.29, "asymmetry": 0.33, "isotope": "33S", "quadrupole_coupling_size_MHz": 8.88, "highest_NQR_line_MHz": 4.52}, "S3": {"Vzz_1e21_V_per_m2": 4.19, "asymmetry": 0.17, "isotope": "33S", "quadrupole_coupling_size_MHz": 7.03, "highest_NQR_line_MHz": 3.53}}}, "structure": {"cell": {"a": 4.029, "b": 13.709, "c": 13.821}, "sites": [["K", "4c", 0, 0.1054, 0.25], ["Cu", "4c", 0, 0.8353, 0.25], ["Am", "8f", 0, 0.3658, 0.0592], ["S", "4a", 0, 0, 0], ["S", "4c", 0, 0.4245, 0.25], ["S", "8f", 0, 0.2618, 0.6139]], "relaxed_in": "r²SCAN", "starting_structure": "a guess, made by putting other elements into another crystal's structure, with its cell estimated from like compounds, by learned potentials and a fit to DFT's volumes"}, "ground_state": {"method": "r²SCAN", "program": "dft", "energy_above_hull_meV_per_atom": 0, "magnetic_order": "ferromagnetic"}, "notes_on_the_results": {"notes": ["In 10²¹ V/m², Vzz comes out as +5.48 (asymmetry 0.89) at Am. That isn't given as a value, since the f shell may be partly filled, and this calculation can't be relied on for which of its orbitals are filled.", "By Löwdin's projections, Cu's d orbitals hold 9.71 electrons, and dxy + dx²−y² − (dxz + dyz)/2 − dz² is −0.01, with z along the axis of Vzz. These counts move charge from anions to cations, so they compare only between sites with like neighbours, and to about 0.03 electron. A positive imbalance makes Vzz more positive, but uneven p orbitals, which aren't counted, often outweigh it.", "At K, S1, S2 and S3, a coarser mesh of k-points may change the gradient by up to a quarter, or by 0.04 × 10²¹ V/m² where it is small.", "Where the asymmetry is near 1, Vzz's sign and axis say little.", "The remaining notes are on the crystal's structure and ground state.", "Spin–orbit coupling takes the ground state's density of states at the Fermi level from 0.60 to 0.82 per eV per atom. So large a change may come from a sharp peak, and is then unreliable."]}, "run_times": {"this_property": ["r²SCAN single point with electric field gradients, 2 runs (16 atoms, spin-polarised): 2.5 min (240 k-points) and 5.4 min (576 k-points) on 16 vCPUs (Intel Xeon).", "r²SCAN single point (16 atoms, 240 k-points, spin-polarised): 3.0 min on 16 vCPUs (Intel Xeon).", "Together these used 2.9 vCPU-hours."]}}